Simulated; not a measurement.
{"guest": "P", "face": "C54-TiSi₂(111)", "about": "P in place of Ti, from the face inwards. That bears on whether it gathers at the face of a growing film of TiSi2, or is buried in it. The face was cut from the crystal with a = 4.81, b = 8.27, c = 8.54 Å, with Si outermost.", "method": "Plane-wave PAW DFT in VASP 6.6.1, with its usual datasets at 450 eV. rev-vdW-DF2 made the structures, from the proposals of the learned potential PET-MAD. RPBE, BEEF-vdW and r²SCAN+rVV10 are single points on those, with all lengths scaled to each one's own lattice. The face is an ideal one, in a small cell with no other defect, and energies are electronic unless they say otherwise. The slab is Ti18Si36, 10.6 Å thick with its lowest 15 atoms held, in a cell of 0.68 nm² by 24.4 Å. Its k-mesh is 3×2 shifted for structures and 5×4 shifted for energies, which are extrapolated from a Gaussian smearing of 0.2 eV, and have a dipole correction. The slab's runs have no spin, and each state was tested for a magnet from one start in rev-vdW-DF2. As the clean slab relaxed, an atom moved by 1.07 Å from the ideal cut. Against rev-vdW-DF2's, lengths are +0.7% in RPBE, -0.1% in BEEF-vdW, -0.4% in r²SCAN+rVV10. The guest is counted from PH3 less 3/2 H2, in the gas, and the atom that it replaces from solid Ti, which needn't be in equilibrium with this compound.", "search": "One Ti atom was replaced in each of 3 of its planes. At each site, PET-MAD relaxed 32 starts up to 1.5 Å off the site, and DFT the lowest one or two that stayed within 2.4 Å of it and left the other atoms on theirs. Any structure in which whole planes of the film had slid was set aside, even if lower, since these values are for the unfaulted film. The guest may be lower between the atoms, on top of the face, or where a neighbour has filled the site, none of which is sought here, and nor is any barrier.", "known_errors": ["Our check against measurements, mostly quoted ones, had only lone atoms in pure metals, with no halogen and only two on a lattice site. It added the interstitials' zero-point energies. For the deepest H's energy against the enthalpy of solution in the bulk, in 14 cases (H), rev-vdW-DF2 was off by a mean 0.11 eV (24% of their mean size), and by 21% in the changes between them, which met our mark. The first figure is 42% in RPBE, 52% in BEEF-vdW and 23% in r²SCAN+rVV10. For the face's state against the deepest, beside the enthalpy of segregation, in 15 cases (C, S, Si and H), rev-vdW-DF2 was off by a mean 0.29 eV (23% of their mean size), and by 56% in the changes between them, which missed our mark. The first figure is 25% in RPBE, 25% in BEEF-vdW and 30% in r²SCAN+rVV10. Those on a lattice site were off by 0.70 eV (50%) and 0.75 eV (79%), against measurements that we had marked beforehand as weak.", "In random samples, the differences between a case's states and tops moved by a mean 0.01 eV (1% of their mean size) and at most 0.10 eV, in 174 cases, with two more k-points each way in rev-vdW-DF2. Lone atoms' formation energies then moved by a mean 0.01 eV (1% of their mean size) and at most 0.14 eV, in 171 cases. The Bader charges' grid wasn't tested.", "Our DFT code, a second code with its own datasets, differed on the energies between states and tops by a mean 0.02 eV (1% of their mean size) and at most 0.14 eV, in 122 cases, and in r²SCAN+rVV10 by a mean 0.02 eV (1% of their mean size) and at most 0.15 eV, in 122 cases. It didn't repeat the formation energies.", "On lattice sites, a larger slab moved those differences in rev-vdW-DF2 by a mean 0.11 eV (13% of their mean size) and at most 0.53 eV, in 18 cases, and the formation energies by a mean 0.09 eV (5% of their mean size) and at most 0.59 eV, in 20 cases.", "Between the atoms, a larger slab moved those differences in rev-vdW-DF2 by a mean 0.08 eV (4% of their mean size) and at most 0.37 eV, in 9 cases, and the formation energies by a mean 0.05 eV (4% of their mean size) and at most 0.20 eV, in 9 cases.", "With three times the starts, on the same potential, 1 of 119 states and 1 of 15 tops were new or over 0.05 eV lower."], "sites": [{"site_under_the_outermost_atoms_Å": 1.0, "the_guest_lies": "beside or over the vacancy, rather than in it", "formation_energy_eV": {"rev-vdW-DF2": 1.79, "RPBE": 2.1, "BEEF-vdW": 1.9, "r²SCAN+rVV10": 2.05, "range": "0.31 eV, 16% of their mean size", "signs": "agree"}, "energy_over_that_at_4.7_Å_eV": {"rev-vdW-DF2": -1.79, "RPBE": -1.92, "BEEF-vdW": -1.98, "r²SCAN+rVV10": -2.16, "range": "0.37 eV, 19% of their mean size", "signs": "agree"}, "in_rev-vdW-DF2": {"move_off_the_site_Å": 1.8, "height_over_the_clean_face's_outermost_atoms_Å": 0.74, "nearest_neighbours_Å": {"Si": [2.27, 2.37, 2.38]}, "bader_charge_e": -0.93, "largest_move_of_a_film_atom_Å": 0.65, "it_and_its_neighbours_Å": "P 0.00 0.00 0.74; Si -1.35 -1.14 -0.69; Si 2.17 -0.63 0.04; Si -0.93 1.97 -0.22"}}, {"site_under_the_outermost_atoms_Å": 1.8, "the_guest_lies": "beside or over the vacancy, rather than in it", "formation_energy_eV": {"rev-vdW-DF2": 2.8, "RPBE": 3.27, "BEEF-vdW": 3.11, "r²SCAN+rVV10": 3.32, "range": "0.52 eV, 17% of their mean size", "signs": "agree"}, "energy_over_that_at_4.7_Å_eV": {"rev-vdW-DF2": -0.78, "RPBE": -0.74, "BEEF-vdW": -0.76, "r²SCAN+rVV10": -0.89, "range": "0.15 eV, 19% of their mean size", "signs": "agree"}, "in_rev-vdW-DF2": {"move_off_the_site_Å": 1.76, "height_over_the_clean_face's_outermost_atoms_Å": -0.33, "nearest_neighbours_Å": {"Si": [2.21], "Ti": [2.46, 2.48]}, "bader_charge_e": -0.98, "largest_move_of_a_film_atom_Å": 0.91, "it_and_its_neighbours_Å": "P 0.00 0.00 -0.33; Si 1.29 -1.79 -0.30; Ti 2.29 0.72 -0.88; Ti -1.35 -2.00 -0.92"}}, {"site_under_the_outermost_atoms_Å": 4.7, "the_guest_lies": "in the site", "formation_energy_eV": {"rev-vdW-DF2": 3.59, "RPBE": 4.02, "BEEF-vdW": 3.88, "r²SCAN+rVV10": 4.21, "range": "0.62 eV, 16% of their mean size", "signs": "agree"}, "in_rev-vdW-DF2": {"move_off_the_site_Å": 0.69, "height_over_the_clean_face's_outermost_atoms_Å": -5.0, "nearest_neighbours_Å": {"Si": [2.23, 2.26]}, "bader_charge_e": -1.11, "largest_move_of_a_film_atom_Å": 0.27, "it_and_its_neighbours_Å": "P 0.00 0.00 -5.00; Si -0.51 -0.49 -7.11; Si -1.21 -1.73 -4.21"}}], "doubts": ["Some of these results are doubtful; see the notes after them."], "notes_on_the_results": {"doubts": ["The state at 1.0 Å isn't the lowest that was found. A structure with the guest over 2.4 Å from the site lies 0.04 eV lower, in rev-vdW-DF2 on the structures' mesh, and such structures weren't sought for themselves.", "The state at 1.8 Å isn't the lowest that was found. A structure with the guest over 2.4 Å from the site lies 0.47 eV lower, in rev-vdW-DF2 on the structures' mesh, and such structures weren't sought for themselves."]}, "run_times": ["rev-vdW-DF2 single points on a crystal at several volumes in VASP, 2 runs (2 to 6 atoms): 539 to 784 s each on 16 vCPUs (AMD EPYC).", "RPBE single points on a crystal at several volumes in VASP, 2 runs (2 to 6 atoms): 63 to 281 s each on 16 vCPUs (AMD EPYC).", "BEEF-vdW single points on a crystal at several volumes in VASP, 2 runs (2 to 6 atoms): 542 to 917 s each on 16 vCPUs (AMD EPYC).", "r²SCAN+rVV10 single points on a crystal at several volumes in VASP, 2 runs (2 to 6 atoms): 160 to 1,004 s each on 16 vCPUs (AMD EPYC).", "a search with the learned potential PET-MAD, 4 runs (54 atoms): 59 to 139 s each on 16 vCPUs (AMD EPYC).", "rev-vdW-DF2 relaxation of a slab in VASP, with the learned potential PET-MAD choosing the steps, 10 runs (54 atoms): 371 to 1,048 s each on 16 vCPUs (AMD EPYC, Intel Xeon).", "rev-vdW-DF2 single point on a slab in VASP, with Bader's charges by critic2, 4 runs (54 atoms): 391 to 824 s each on 16 vCPUs (AMD EPYC, Intel Xeon).", "RPBE, BEEF-vdW and r²SCAN+rVV10 single points on a slab in VASP, 4 runs (54 atoms): 1,650 to 5,042 s each on 16 vCPUs (AMD EPYC).", "rev-vdW-DF2 test for spin in VASP, 4 runs (54 atoms): 580 to 1,102 s each on 16 vCPUs (AMD EPYC, Intel Xeon).", "rev-vdW-DF2 single point on a slab in VASP, with Bader's charges by critic2 (54 atoms): 243 s on 32 vCPUs (Intel Xeon).", "rev-vdW-DF2 relaxation of a molecule, and its single points in four functionals, in VASP, 2 runs (2 to 4 atoms): 132 to 197 s each on 16 vCPUs (AMD EPYC)."]}